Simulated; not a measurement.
{"material": "amorphous SiO₂/largely crystalline HfO₂ with an oxide layer of 75% Sr and 25% Nd", "family": "dipole layers between amorphous silica and largely crystalline hafnia", "design": {"dopant": "Nd", "codopant": "Sr", "share": 75}, "added_cations_1e14_per_cm2": {"Nd": 1.81, "Sr": 5.44}, "method": "Learned potentials made this structure. NEP89 quenched the two films, and PET-MAD relaxed them, and then, with every mass set to 25 u, melted the middle of the stack at 5000 K, held it at 3200 K for 4.5 ps, cooled it to 1400 K in 9 ps and then to 100 K, and relaxed it. r²SCAN in our DFT code at 500 eV (PAW, Γ point, dipole correction) then relaxed it for up to 12 steps, towards 0.12 eV/Å. Atoms tagged 0 stayed where the potentials put them, and those tagged 2 moved as one body. The undoped stacks' and crystalline oxides' values were calculated beforehand in our DFT code, with the same PAW files. A threshold shift is the vacuum step of a blank, which is the same stack with a layer of HfO₂, less this stack's. The learned potential is poor for open 4f shells, so it melted La in place of Nd, and only the DFT relaxation tells the two apart. There Nd is trivalent, with its 4f electrons held in the core, so their levels are left out of the gap.", "check_against_measurements": "This method missed its check: for six elements, differences between mean shifts were 0.32 V off, where 0.25 was allowed and predicting no change gives 0.44. That supports a large change's direction, and not its size. The other quantities are unchecked. No measured shift was compared for Nd. Measured with Sr alone, in other stacks: the most negative of five caps of unknown dose (Kirsch et al., Applied Physics Letters, 2008), whose shifts were 0.25 to 0.6 V in size (Sivasubramani et al., VLSI Symposium 2007).", "limits": "There is no silicon channel, gate metal or fixed charge, and the layer was put at the interface by hand. The potentials have no explicit long-range electrostatics. PET-MAD's energies favour large dipoles more than r²SCAN's do, so it probably exaggerates differences between layers. The slab's free faces can set its gap. The melt's height is fixed by an assumed volume for each oxide, which the added thickness mostly repeats.", "note": "This is one small glass. Its step scatters from glass to glass by 0.6 to 1.2 V, depending on the layer, so only the mean of many is a prediction. A state's shares are as our DFT code divides it among the atoms, and another division would give other shares.", "caution": "Some of these results are doubtful; see the notes after them.", "zero_of_the_shifts": "The blank only adds HfO₂ to HfO₂, which should shift nothing, yet its vacuum step lies 0.26 ± 0.05 V from that of the stack with no layer, for an unknown cause. So the zero of these shifts is unsure by about that much, and those from the blank were mostly more negative than the measured ones.", "threshold_shift_of_all_cells_V": {"mean": -0.955, "standard_error": 0.083, "cells": 128, "mean_from_the_stack_with_no_layer": -0.69}, "r2SCAN": {"vacuum_step_hafnia_less_silica_eV": 0.243, "slab_gap_eV": 3.879, "highest_filled_state_shares": {"Si": 0.0, "O": 0.93, "Hf": 0.05, "Sr": 0.02, "Nd": 0.0}, "lowest_empty_state_shares": {"Si": 0.21, "O": 0.72, "Hf": 0.01, "Sr": 0.04, "Nd": 0.02}, "threshold_shift_V": -2.084, "largest_force_left_eV_per_angstrom": 0.061, "dopants": {"Nd": {"effective_coordination_number": 4.75, "oxygen_bond_angstrom": 2.351, "share_of_its_oxygens_on_Si": 0.6, "share_of_its_oxygens_on_Hf": 0.5}, "Sr": {"effective_coordination_number": 6.17, "oxygen_bond_angstrom": 2.59, "share_of_its_oxygens_on_Si": 0.46, "share_of_its_oxygens_on_Hf": 0.65}}, "Si_O_Si_bridges": 40, "oxygens_on_one_Si": 16, "O_O_bonds": 0}, "structure_from_the_learned_potentials": {"cell_angstrom": [10.5, 10.5, 29.0], "elements": "Si O O O O Si Si O O O Si O Si O O Si Si O Si Si O O O O O O O Si O O Si O O O O O O O Si O Si Si O O Si O Si O O O O Si O O O O Si O O O Si O O Si O O Si O O Si Si Si O O O O Hf O O Hf Hf O O O O O Hf O O O O O Hf O O O Hf O O O O O O Hf O O Hf Hf Hf O O O O O Hf O O Hf Hf Hf O O Hf O O Hf O O O O Hf Hf O O Hf O Hf O Hf Hf O Hf Hf O O O O Sr O O O Nd O Nd Sr Sr Sr Sr O O Sr", "tags": "11111010010010001101010101001101001111001001101010010010000111100101101111211121121112111212112221221111212212122111111222222121212211222212222211111111111111111", "positions_angstrom": [[7.403, 5.746, 14.231], [9.84, 1.984, 13.421], [0.862, 1.221, 16.084], [8.096, 0.088, 9.959], [1.038, 6.49, 12.222], [1.683, 9.349, 5.806], [9.19, 6.883, 9.468], [3.358, 4.165, 8.402], [4.925, 0.256, 5.563], [8.434, 8.067, 10.203], [9.61, 0.079, 5.99], [5.833, 0.377, 8.03], [4.787, 2.077, 10.922], [0.012, 7.313, 8.682], [5.95, 8.423, 5.234], [5.747, 9.278, 8.3], [7.821, 1.65, 9.791], [0.443, 5.559, 14.58], [7.364, 8.308, 6.078], [7.166, 8.787, 13.713], [2.105, 6.207, 7.649], [2.27, 7.525, 14.437], [8.967, 1.576, 5.812], [0.172, 3.965, 12.004], [4.511, 8.769, 7.355], [5.396, 8.766, 9.773], [7.072, 8.589, 7.661], [4.584, 9.181, 5.761], [8.727, 2.498, 10.892], [1.983, 10.03, 12.231], [1.116, 0.447, 8.111], [4.808, 3.535, 11.608], [8.209, 4.13, 6.502], [3.106, 8.949, 5.083], [8.204, 9.389, 14.822], [3.98, 8.006, 11.872], [7.236, 4.646, 13.08], [6.307, 2.102, 10.151], [8.014, 2.541, 6.734], [8.266, 6.064, 8.403], [8.456, 8.679, 16.331], [0.682, 6.831, 7.277], [0.907, 7.991, 6.199], [0.657, 1.58, 11.154], [8.541, 9.451, 11.025], [1.533, 2.036, 8.096], [10.04, 2.457, 11.927], [8.243, 2.182, 8.306], [1.52, 5.079, 10.02], [2.145, 10.183, 7.118], [6.48, 2.259, 6.326], [0.953, 10.487, 11.113], [10.131, 0.107, 7.548], [10.202, 5.732, 6.622], [4.612, 0.81, 11.922], [7.892, 6.78, 5.909], [8.597, 5.654, 6.853], [3.987, 2.076, 7.136], [8.492, 9.428, 5.67], [9.541, 5.77, 10.602], [0.496, 5.34, 11.237], [3.68, 6.581, 9.628], [5.961, 5.747, 15.075], [5.31, 1.259, 6.767], [0.48, 10.253, 5.112], [3.648, 1.959, 9.736], [3.064, 2.584, 8.334], [1.295, 10.233, 9.553], [5.834, 6.421, 11.009], [2.675, 5.5, 8.969], [4.72, 7.473, 10.536], [1.645, 6.218, 13.746], [1.942, 1.01, 18.495], [7.59, 7.208, 13.55], [1.84, 9.313, 22.104], [7.214, 7.714, 16.643], [2.726, 0.532, 16.604], [7.571, 9.484, 12.286], [8.839, 9.313, 22.102], [3.92, 9.757, 12.995], [1.765, 5.814, 19.419], [3.59, 8.987, 23.916], [4.634, 0.101, 17.383], [1.571, 3.792, 18.843], [0.174, 10.167, 20.194], [1.836, 1.34, 21.902], [5.371, 2.188, 16.893], [0.007, 5.258, 20.333], [5.121, 6.035, 17.84], [5.339, 4.061, 22.102], [7.136, 0.248, 20.159], [8.84, 4.065, 22.105], [8.89, 10.269, 19.266], [5.377, 1.974, 18.959], [3.589, 1.294, 23.856], [0.088, 6.546, 23.867], [3.591, 10.426, 22.386], [9.313, 1.806, 18.685], [7.09, 6.545, 23.862], [1.841, 4.065, 22.101], [8.374, 8.39, 19.487], [1.654, 6.107, 17.334], [0.519, 7.565, 19.426], [5.276, 10.384, 19.303], [0.092, 3.735, 23.915], [7.049, 5.598, 20.133], [5.339, 7.84, 23.492], [0.088, 10.428, 22.387], [5.111, 6.651, 19.762], [7.088, 3.735, 23.917], [10.425, 3.752, 16.515], [0.089, 8.988, 23.915], [8.837, 1.341, 21.905], [3.512, 10.258, 20.239], [6.935, 5.69, 17.03], [2.094, 9.146, 17.369], [3.489, 2.4, 16.215], [1.812, 9.205, 19.374], [9.051, 6.647, 19.796], [8.839, 7.841, 23.493], [8.841, 6.592, 21.908], [3.591, 6.545, 23.864], [5.339, 2.589, 23.492], [5.337, 1.34, 21.906], [0.089, 1.295, 23.858], [0.52, 2.383, 17.896], [7.088, 8.986, 23.916], [3.609, 5.176, 20.27], [5.337, 6.588, 21.908], [5.608, 8.442, 19.209], [8.84, 2.59, 23.491], [1.838, 7.842, 23.496], [8.398, 5.323, 15.427], [6.766, 3.694, 17.254], [0.09, 5.18, 22.393], [5.34, 9.311, 22.1], [3.59, 5.178, 22.391], [7.09, 1.294, 23.863], [10.323, 5.824, 16.472], [7.09, 5.177, 22.39], [1.838, 6.592, 21.911], [1.84, 2.59, 23.488], [7.091, 10.428, 22.389], [3.589, 3.736, 23.916], [3.022, 10.185, 14.747], [6.449, 1.479, 15.549], [3.134, 7.498, 19.255], [7.178, 4.547, 10.706], [8.741, 9.942, 17.298], [9.848, 7.834, 16.096], [10.065, 9.689, 11.524], [4.78, 5.445, 12.929], [2.711, 4.996, 13.607], [3.535, 7.514, 16.693], [8.413, 2.608, 15.341], [3.175, 2.537, 20.062], [7.461, 2.98, 19.714], [1.445, 3.134, 14.618], [5.593, 8.995, 13.926], [8.827, 5.78, 17.96], [0.541, 9.521, 14.492]]}, "structure_after_r2SCAN": {"cell_angstrom": [10.5, 10.5, 29.0], "elements": "Si O O O O Si Si O O O Si O Si O O Si Si O Si Si O O O O O O O Si O O Si O O O O O O O Si O Si Si O O Si O Si O O O O Si O O O O Si O O O Si O O Si O O Si O O Si Si Si O O O O Hf O O Hf Hf O O O O O Hf O O O O O Hf O O O Hf O O O O O O Hf O O Hf Hf Hf O O O O O Hf O O Hf Hf Hf O O Hf O O Hf O O O O Hf Hf O O Hf O Hf O Hf Hf O Hf Hf O O O O Sr O O O Nd O Nd Sr Sr Sr Sr O O Sr", "tags": "11111010010010001101010101001101001111001001101010010010000111100101101111211121121112111212112221221111212212122111111222222121212211222212222211111111111111111", "positions_angstrom": [[7.419, 5.982, 14.054], [9.837, 1.971, 13.402], [0.719, 1.583, 15.994], [8.155, 0.079, 9.828], [1.091, 6.588, 12.077], [1.683, 9.349, 5.806], [9.19, 6.888, 9.474], [3.358, 4.165, 8.402], [4.925, 0.256, 5.563], [8.421, 8.06, 10.21], [9.61, 0.079, 5.99], [5.833, 0.377, 8.03], [4.771, 2.01, 10.928], [0.012, 7.313, 8.682], [5.95, 8.423, 5.234], [5.747, 9.278, 8.3], [7.824, 1.637, 9.788], [0.474, 6.047, 14.501], [7.364, 8.308, 6.078], [7.106, 9.007, 13.606], [2.105, 6.207, 7.649], [2.365, 7.917, 14.201], [8.967, 1.576, 5.812], [0.19, 3.999, 12.032], [4.511, 8.769, 7.355], [5.397, 8.754, 9.765], [7.072, 8.589, 7.661], [4.584, 9.181, 5.761], [8.719, 2.507, 10.884], [1.914, 10.046, 12.199], [1.116, 0.447, 8.111], [4.805, 3.477, 11.589], [8.209, 4.13, 6.502], [3.106, 8.949, 5.083], [8.146, 9.728, 14.653], [3.979, 7.982, 11.878], [7.284, 4.883, 12.909], [6.303, 2.023, 10.168], [8.014, 2.541, 6.734], [8.266, 6.064, 8.403], [8.36, 9.056, 16.199], [0.682, 6.831, 7.277], [0.907, 7.991, 6.199], [0.632, 1.613, 11.111], [8.499, 9.484, 10.969], [1.533, 2.036, 8.096], [10.031, 2.481, 11.921], [8.243, 2.182, 8.306], [1.51, 5.034, 9.993], [2.145, 10.183, 7.118], [6.48, 2.259, 6.326], [0.899, 10.511, 11.087], [10.131, 0.107, 7.548], [10.202, 5.732, 6.622], [4.53, 0.754, 11.908], [7.892, 6.78, 5.909], [8.597, 5.654, 6.853], [3.987, 2.076, 7.136], [8.492, 9.428, 5.67], [9.547, 5.757, 10.583], [0.51, 5.363, 11.217], [3.648, 6.6, 9.619], [5.943, 5.978, 14.847], [5.31, 1.259, 6.767], [0.48, 10.253, 5.112], [3.652, 1.938, 9.715], [3.064, 2.584, 8.334], [1.271, 10.224, 9.541], [5.796, 6.382, 10.955], [2.675, 5.5, 8.969], [4.701, 7.473, 10.539], [1.718, 6.552, 13.623], [1.845, 1.46, 18.381], [7.622, 7.467, 13.425], [1.659, 9.794, 21.941], [7.118, 8.091, 16.472], [2.604, 0.914, 16.5], [7.444, 9.667, 12.142], [8.657, 9.794, 21.94], [3.789, 9.734, 13.045], [1.601, 6.27, 19.322], [3.409, 9.468, 23.754], [4.496, 0.526, 17.274], [1.424, 4.239, 18.755], [-0.009, 10.645, 20.018], [1.654, 1.822, 21.74], [5.213, 2.613, 16.766], [-0.183, 5.705, 20.172], [4.988, 6.527, 17.625], [5.158, 4.543, 21.94], [6.997, 0.685, 19.994], [8.659, 4.546, 21.943], [8.726, 10.71, 19.088], [5.227, 2.4, 18.839], [3.408, 1.776, 23.694], [-0.093, 7.028, 23.704], [3.41, 10.907, 22.223], [9.141, 2.229, 18.417], [6.908, 7.026, 23.699], [1.659, 4.546, 21.938], [8.269, 8.826, 19.174], [1.508, 6.506, 17.23], [0.371, 8.015, 19.317], [5.118, 10.814, 19.187], [-0.089, 4.216, 23.753], [6.879, 6.064, 19.976], [5.158, 8.322, 23.33], [-0.093, 10.909, 22.224], [4.972, 7.085, 19.585], [6.907, 4.217, 23.755], [10.364, 4.115, 16.374], [-0.093, 9.47, 23.753], [8.656, 1.823, 21.743], [3.349, 10.702, 20.098], [6.804, 6.059, 16.825], [1.906, 9.579, 17.264], [3.334, 2.796, 16.052], [1.649, 9.651, 19.265], [8.869, 7.08, 19.63], [8.657, 8.323, 23.33], [8.659, 7.074, 21.746], [3.409, 7.026, 23.702], [5.157, 3.071, 23.329], [5.156, 1.822, 21.743], [-0.092, 1.776, 23.696], [0.433, 2.815, 17.811], [6.906, 9.468, 23.754], [3.457, 5.636, 20.109], [5.156, 7.07, 21.746], [5.478, 8.883, 19.104], [8.658, 3.071, 23.329], [1.657, 8.324, 23.333], [8.372, 5.672, 15.3], [6.576, 4.11, 17.196], [-0.092, 5.661, 22.23], [5.159, 9.793, 21.937], [3.409, 5.66, 22.228], [6.909, 1.775, 23.7], [10.178, 6.167, 16.343], [6.908, 5.658, 22.228], [1.657, 7.074, 21.749], [1.658, 3.071, 23.325], [6.909, 10.909, 22.226], [3.408, 4.217, 23.753], [2.931, 10.457, 14.717], [6.286, 1.887, 15.433], [2.988, 7.947, 19.096], [7.166, 4.538, 10.608], [8.584, 10.426, 17.06], [9.763, 8.23, 16.03], [10.004, 9.736, 11.511], [4.83, 5.363, 12.845], [2.76, 5.312, 13.638], [3.268, 7.872, 16.631], [8.53, 2.178, 15.58], [3.078, 3.014, 19.948], [7.319, 3.432, 19.566], [1.333, 3.499, 14.532], [5.547, 9.169, 13.902], [8.673, 6.146, 17.823], [0.439, 9.882, 14.412]]}, "notes_on_the_results": {"known_limit": "Where our DFT code holds a lanthanide's 4f shell in the core, it uses pslibrary's PAW files with an added f projector. That projector was set by agreement with VASP, so a repeat in VASP isn't wholly independent. "}, "run_times": ["melt and quench of 2 cells with the learned potential PET-MAD, 64 runs (161 atoms): 1,930 to 5,712 s each on 4 vCPUs (AMD EPYC, Intel Xeon).", "r²SCAN relaxation in our DFT code, 128 runs (161 atoms): 146 to 1,354 s each on 16 vCPUs (AMD EPYC, Intel Xeon).", "HSE06 single point in our DFT code, 4 runs (161 atoms): 535 to 1,103 s each on 16 vCPUs (AMD EPYC, Intel Xeon)."]}